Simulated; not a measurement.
{"formula": "K5OIBr2", "space_group": "Immm", "property": "refractive index and optical absorption", "method": {"name": "r²SCAN+rVV10 by independent particles, moved to HSE06's gap, without excitons, local fields, phonons or spin–orbit coupling", "program": "dft", "known_error": "In our tests on 54 crystals with direct gaps over 1.2 eV, it missed the refractive index measured below the gap by 3% on average, while Abbe numbers were about a quarter too high, and absorption near the edge was often only half the measured."}, "notes": ["If p, d or f levels of I form a band edge, spin–orbit coupling mixes them, which can brighten a weak or forbidden transition, though not one that parity forbids, and can shrink the spread between polarisations.", "The onsets share the error of HSE06's gap. In our tests on 150 semiconductors to which it gave 1 to 4 eV, HSE06 missed the measured gap by 0.3 eV on average, and was up to about 1 eV too narrow in ionic ones.", "The remaining notes are on the crystal's structure and ground state.", "The gap in r²SCAN+rVV10 is typically 20 to 30% too narrow, by our tests."], "structure": {"cell": {"a": 5.093, "b": 7.579, "c": 15.389}, "sites": [["K", "2a", 0, 0, 0], ["K", "8l", 0, 0.269, 0.3776], ["O", "2b", 0, 0.5, 0.5], ["I", "2d", 0.5, 0, 0.5], ["Br", "4i", 0, 0, 0.2117]], "relaxed_in": "r²SCAN+rVV10", "starting_structure": "a calculated one from the Alexandria database"}, "values": {"refractive_index_at_long_wavelengths": 1.64, "electronic_permittivity": 2.69, "refractive_index_at_589_nm": 1.67, "refractive_index_at_589_nm_by_polarisation": {"along a": 1.67, "along b": 1.68, "along c": 1.67}, "birefringence_at_long_wavelengths": 0.011, "birefringence_at_589_nm": 0.014, "abbe_number": null, "onset_of_direct_absorption_at_1_per_μm_eV": 3.12, "onset_above_band_gap_eV": 0.58, "onset_of_direct_absorption_at_10_per_μm_eV": 5.61, "direct_absorption_at_589_nm_per_μm": 0, "efficiency_of_an_ideal_solar_cell_0.5_μm_thick_by_direct_absorption_percent": 4.0}, "ground_state": {"method": "r²SCAN+rVV10", "program": "dft", "energy_above_hull_meV_per_atom": 6, "magnetic_order": "none"}, "notes_on_the_results": {"notes": ["Every transition is moved up by 0.86 eV, which makes the least direct gap 2.54 eV, as in HSE06. That is also its band gap.", "The transition across r²SCAN+rVV10's least direct gap, at Γ, is weak: its Kane energy 2|p|²/m is 0.10 eV, as a mean over polarisations (0.29 along a, 0.00 along b and 0.00 along c). No transition at that point up to 3.0 eV higher has a mean Kane energy of 1 eV.", "Direct absorption that is under 1 per μm, but can still matter in a thick piece, begins at the least direct gap of 2.54 eV.", "Some polarisation reaches 1 per μm at 3.09 eV, and at 4.23 eV all of them do, a spread of 1.14 eV. By axis, it is first reached at 4.23 eV along a, 3.09 eV along b and 3.10 eV along c.", "Up to 10 eV, the mean ε₂, smoothed by 0.1 eV, has a peak of 4.5 at 8.5 eV.", "The mean index rises by 0.0331 from 656 to 486 nm, for an Abbe number of 20.3, which doesn't count, since the crystal absorbs at or near those wavelengths.", "Sunlight (AM1.5G) offers 5.8 mA/cm² above the band gap of 2.54 eV, of which a film 500 nm thick on a mirror, with no reflection at its front, absorbs 2.0. With only the radiative loss of a perfect absorber with that gap, a film's efficiency would be 4.0%."]}, "run_times": {"this_property": ["HSE06 single point with band energies (9 atoms, 45 k-points, bands at 2 k-points): 21 s on 16 vCPUs (Intel Xeon).", "r²SCAN+rVV10 single point with independent-particle optics (9 atoms, 72 k-points, 36-point k-mesh for the optics, 93 bands, k·p interpolation between the k-points): 66 s on 4 vCPUs (Intel Xeon).", "r²SCAN+rVV10 single point with independent-particle optics (9 atoms, 72 k-points, 1 k-point for the optics, 19 empty bands): 38 s on 4 vCPUs (Intel Xeon).", "Together these used 13 vCPU-minutes."]}}